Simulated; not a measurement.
{"formula": "ScPd5Ga2", "space_group": "I4/mmm", "property": "optical response and colour of a metal", "method": {"name": "r²SCAN", "program": "dft", "known_error": "In our tests on 21 metals, its reflectance near 633 nm missed the measured one by 4 percentage points in the median, but by 19 to 28 in copper, TiN and AuAl₂, and in an earlier test by 38 in VN."}, "notes": ["The spectrum is that of independent particles, without local fields or spin–orbit coupling. The free electrons' damping isn't calculated, but taken as 0.1 eV. The transitions between bands are smeared by 0.1 eV, and their lifetimes, which would smooth peaks and dips, are left out.", "A reflectance is a flat surface's at normal incidence, and the colour is that of its mirror reflection in daylight. They and ε are means over polarisations. The film is free-standing and has that mean ε, and the sunlight is AM1.5G. The sphere is far smaller than the wavelength, and a value for a range is a mean over photon energy. The dip is the lowest clear local minimum from 390 to 750 nm, and its place is only rough.", "The lowest plasmon is taken as the first energy at which ε₁ rises through zero with an ε₂ under 2, or under 5 if that zero is sharp."], "structure": {"cell": {"a": 4.046, "c": 14.72}, "sites": [["Sc", "2a", 0, 0, 0], ["Pd", "2b", 0, 0, 0.5], ["Pd", "8g", 0, 0.5, 0.1379], ["Ga", "4e", 0, 0, 0.2542]], "relaxed_in": "r²SCAN", "starting_structure": "a calculated one, made by putting other elements into a structure from the Materials Project or the Crystallography Open Database and relaxing it with the learned potential PET-OMat"}, "values": {"unscreened_plasma_energy_of_free_electrons_eV": 3.84, "least_unscreened_plasma_energy_over_polarisations_eV": 3.13, "polarisation_of_plasmon_and_onset": "across c", "lowest_plasmon_eV": null, "interband_onset_eV": null, "reflectance_percent": {"450 nm": 59, "550 nm": 52, "633 nm": 49, "650 nm": 49}, "permittivity_at_633_nm": {"ε1": 8.5, "ε2": 21}, "dip_in_reflectance": {"wavelength_nm": 650, "reflectance_percent": 49}, "interband_ε2": {"0.5 eV": 27, "0.75 eV": 42, "1 eV": 30, "1.25 eV": 31, "1.5 eV": 21, "2 eV": 22, "3 eV": 17, "5 eV": 7.1}, "colour_CIELAB": {"L*": 77, "a*": 1, "b*": -6, "C*": 6}, "sunlight_absorbed_by_an_opaque_piece_percent": 44, "daylight_through_a_10_nm_film_percent": 19, "width_of_hyperbolic_range_eV": 0.0, "absorption_of_a_small_sphere_in_water_um2_per_um3": {"400 to 700 nm": 11, "700 to 1350 nm": 5.2}, "mean_interband_ε2_from_800_to_2500_nm": 31}, "ground_state": {"method": "r²SCAN", "program": "dft", "energy_above_hull_meV_per_atom": 0, "magnetic_order": "none"}, "notes_on_the_results": {"notes": ["The free electrons' plasma energy is 3.84 eV (4.1 across c and 3.1 along c). The plasmon is given for light polarised across c, where the crystal conducts best. That polarisation's ε₁ first rises through zero at 0.63 eV, but with an ε₂ of 30 that is too damped to count as a plasmon. That polarisation has no plasmon up to 24 eV.", "Up to 8 eV, the mean ε₂ of the transitions between bands has local peaks of 43 at 0.8 eV and 25 at 2.6 eV. For light polarised across c, the ε₂ of the transitions between bands is already over 1 at 0.3 eV, the lowest energy that is looked at, so no onset is given.", "At 633 nm, by axis, ε is 5.9 + 16i across c and 14 + 31i along c. Depending on the polarisation, it reflects 46% across c and 57% along c, a contrast of 11 points.", "The absorption of a small sphere of it in water has no strong, clear peak between 0.5 and 5 eV, but rises to 71 μm² per μm³ by 5 eV. The sphere's plasmon needs ε₁ near −3.5 and a small ε₂.", "From 2.31 eV to 2.76 eV, ε₁ is negative for one polarisation and positive for another, and that is the widest of several such stretches. But to count as hyperbolic it has to be larger in size than ε₂ in both, and no such range is 0.05 eV wide. Within that stretch it comes nearest at 2.58 eV, where ε is 6.6 + 23i across c and −8.0 + 28i along c."]}, "run_times": {"this_property": ["r²SCAN single point with independent-particle optics (8 atoms, 512 k-points, 133 bands, k·p interpolation between the k-points): 92 s on 4 vCPUs (AMD EPYC)."]}}